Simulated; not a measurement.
{"material": "amorphous Al₄₇Mg₂₁Ca₂₀Si₁₂ oxynitride with 15% N", "family": "silicate glasses and oxynitrides", "design": {"base": "Al", "second": "Ca", "second_percent": 20, "third": "Si", "third_percent": 12, "fourth": "Mg", "fourth_percent": 21, "nitrogen": 15}, "nominal_atomic_percent": {"Al": 20.79, "Ca": 8.85, "Mg": 9.29, "N": 8.36, "O": 47.4, "Si": 5.31}, "method": "One cell of this glass, which learned potentials quenched from the melt and DFT then relaxed. One cell's values scatter about the glass's. Springs kept the hot anions from pairing. So fast a quench leaves more disorder than a real glass has, and the composition may really crystallise or unmix. VASP then calculated the cells in r²SCAN+rVV10 at one k-point, without spin. A cell counts as relaxed if no force is over 0.15 eV/Å. A learned potential proposes how the ions follow a strain or a field, and directions in which it slides are pinned. That can leave one cell's modulus a fifth too high. The moduli are Voigt's averages, an upper bound. Neighbours are counted within 1.32 times the cation's usual distance to its three nearest anions, and their means are over the cations. The mean bond length averages each kind of bond's median. The formation energy is from the elements' crystals and molecules, whose runs had their own cutoff and k-meshes, with no correction. The electrons' responses are plain r²SCAN's. The spectrum is of independent electrons on a finer mesh, with the empty bands raised by HSE06's shift. Tauc's line is fitted where α is 30,000 to 200,000 per cm, and no gap is given where it ends well below the cells' lowest transitions. The index is at 633 nm, from ε∞ in a finite field, with that spectrum's dispersion.", "check_against_measurements": {"summary": "Against measurements on dense films and bulk glasses of oxides and oxynitrides, this method's mean error, and its root-mean-square error in a change, were: density 1% low and 5% (45 cases); Young's modulus 18% low and 21% (29 cases); index 1% high and 3% (34 cases); dielectric constant κ 3% low and 37% (76 cases); Tauc gap 13% low and 23% (31 cases, and 1 with no value). Over amorphous materials of all sorts, they were 1% high and 2% for 50 bond lengths, and 1% high and 13% for 53 coordination numbers. No formation energy or thermal conductivity was compared.", "properties": {"density": {"bar": "met", "least_change_taken_as_resolved": "12%"}, "Young's modulus": {"bar": "missed, with an error in a change of 21% (23% among films), against a bar of 11% and 64% for predicting no change", "least_change_taken_as_resolved": "26%"}, "refractive index": {"bar": "missed, with an error in a change of 4.1% among films, against a bar of 3.5% and 19% for predicting no change", "least_change_taken_as_resolved": "7%"}, "dielectric constant κ": {"bar": "missed, with an error in a change of 37% (45% among films), against a bar of 15% and 90% for predicting no change", "least_change_taken_as_resolved": "57%"}, "Tauc gap": {"bar": "missed, with an error in a change of 23%, against a bar of 9% and 39% for predicting no change", "least_change_taken_as_resolved": "26%"}, "mean bond length": {"bar": "missed, with an error in a change of 2.7% among films, against a bar of 2% and 22% for predicting no change", "least_change_taken_as_resolved": "4%"}, "mean coordination number": {"bar": "missed, with an error in a change of 13% (15% among films), against a bar of 10% and 69% for predicting no change", "least_change_taken_as_resolved": "17%"}}}, "atoms_in_the_cell": {"Al": 20, "Ca": 8, "Mg": 9, "N": 8, "O": 45, "Si": 5}, "density_g_per_cm3": 2.854, "youngs_modulus_gpa": 99.413, "mean_coordination": 4.667, "mean_bond_length_angstrom": 2.017, "formation_energy_ev_per_atom": -2.839, "static_dielectric_constant": 9.828, "refractive_index": 1.715, "tauc_gap_ev": 4.428, "bulk_modulus_gpa": 81.867, "shear_modulus_gpa": 38.306, "electronic_dielectric_constant": 2.877, "hse06_gap_between_levels_at_gamma_ev": 3.878, "failures": [], "structure_from_the_learned_potential": {"cubic_cell_side_angstrom": 10.624, "positions_angstrom": {"Al": [[6.737, 0.828, 3.769], [4.957, 10.512, 1.189], [0.041, 0.177, 8.999], [0.155, 8.206, 3.846], [1.774, 4.999, 6.446], [3.418, 1.892, 5.346], [5.197, 3.059, 3.024], [8.549, 2.555, 8.512], [3.877, 2.469, 0.188], [5.685, 6.536, 8.133], [3.732, 8.259, 8.369], [0.016, 4.942, 9.381], [6.305, 2.085, 5.958], [2.83, 7.743, 5.427], [10.181, 9.202, 1.135], [8.041, 5.489, 9.639], [6.265, 3.133, 10.386], [1.038, 3.401, 1.302], [1.872, 7.317, 0.341], [6.463, 5.61, 1.669]], "Ca": [[8.757, 5.346, 6.626], [9.245, 1.729, 1.022], [0.638, 7.637, 8.277], [2.52, 0.442, 2.742], [1.541, 10.299, 6.266], [3.0, 5.064, 2.913], [5.2, 5.978, 5.176], [8.622, 0.04, 6.643]], "Mg": [[4.415, 7.682, 0.542], [9.732, 6.343, 1.582], [8.102, 7.227, 3.919], [4.967, 9.123, 3.456], [0.349, 2.465, 4.491], [7.536, 4.395, 3.862], [3.186, 5.107, 9.891], [1.446, 2.388, 7.853], [4.9, 9.741, 6.289]], "N": [[4.712, 3.342, 9.413], [3.558, 0.685, 0.256], [4.648, 2.485, 6.564], [6.585, 2.584, 4.175], [10.127, 6.583, 3.951], [2.478, 8.726, 9.877], [5.348, 4.896, 2.903], [2.617, 4.076, 7.817]], "O": [[8.937, 4.257, 8.644], [0.656, 2.054, 2.386], [6.543, 0.221, 5.497], [10.039, 1.651, 8.268], [6.455, 9.79, 0.619], [8.302, 0.49, 2.932], [2.719, 3.603, 0.855], [9.2, 9.013, 4.547], [5.404, 2.522, 1.231], [8.667, 8.375, 1.266], [10.29, 9.599, 7.802], [4.026, 10.083, 8.33], [9.426, 3.86, 4.184], [1.096, 4.357, 4.848], [3.559, 2.593, 3.669], [8.037, 5.749, 2.413], [2.839, 6.011, 5.412], [2.459, 8.18, 7.094], [7.393, 6.437, 8.375], [5.259, 8.042, 7.359], [6.91, 4.73, 0.135], [7.669, 2.197, 7.058], [7.69, 2.182, 10.002], [0.558, 7.801, 1.382], [3.516, 0.13, 5.117], [4.369, 6.78, 9.33], [3.999, 9.127, 1.804], [6.28, 7.206, 0.869], [1.607, 8.68, 4.591], [5.34, 0.382, 2.847], [5.202, 5.037, 7.318], [0.02, 9.864, 2.754], [6.794, 8.513, 3.054], [1.4, 6.044, 9.804], [0.121, 3.452, 10.437], [0.306, 5.516, 7.434], [3.117, 6.403, 1.127], [4.429, 8.148, 4.926], [9.53, 6.092, 10.264], [1.753, 0.635, 8.817], [10.055, 0.765, 4.957], [10.2, 10.513, 0.024], [0.546, 4.831, 2.289], [7.358, 5.926, 5.133], [1.705, 1.934, 5.922]], "Si": [[2.968, 10.367, 9.575], [9.487, 10.443, 3.798], [7.063, 8.538, 1.447], [4.304, 3.67, 7.744], [10.56, 4.991, 3.849]]}}, "structure_relaxed_by_dft": {"cubic_cell_side_angstrom": 10.608, "positions_angstrom": {"Al": [[6.717, 0.832, 3.764], [4.957, 10.492, 1.18], [0.042, 0.182, 8.978], [0.157, 8.204, 3.829], [1.771, 4.988, 6.441], [3.407, 1.898, 5.342], [5.181, 3.069, 3.018], [8.543, 2.557, 8.5], [3.868, 2.46, 0.193], [5.669, 6.52, 8.114], [3.709, 8.235, 8.353], [0.013, 4.937, 9.362], [6.302, 2.089, 5.949], [2.823, 7.735, 5.413], [10.181, 9.194, 1.123], [8.026, 5.5, 9.616], [6.253, 3.125, 10.368], [1.031, 3.393, 1.311], [1.875, 7.297, 0.343], [6.463, 5.599, 1.658]], "Ca": [[8.738, 5.327, 6.605], [9.225, 1.747, 1.034], [0.622, 7.623, 8.268], [2.545, 0.443, 2.785], [1.514, 10.287, 6.246], [2.984, 5.056, 2.912], [5.188, 5.974, 5.172], [8.61, 0.046, 6.641]], "Mg": [[4.422, 7.647, 0.539], [9.726, 6.336, 1.568], [8.094, 7.209, 3.918], [4.972, 9.099, 3.446], [0.335, 2.465, 4.496], [7.523, 4.388, 3.859], [3.178, 5.083, 9.882], [1.451, 2.386, 7.84], [4.883, 9.731, 6.285]], "N": [[4.701, 3.327, 9.402], [3.547, 0.675, 0.265], [4.643, 2.474, 6.557], [6.563, 2.589, 4.168], [10.115, 6.581, 3.96], [2.457, 8.703, 9.847], [5.338, 4.904, 2.898], [2.614, 4.07, 7.812]], "O": [[8.923, 4.258, 8.635], [0.64, 2.055, 2.401], [6.534, 0.222, 5.488], [10.03, 1.654, 8.238], [6.468, 9.788, 0.613], [8.282, 0.498, 2.931], [2.707, 3.591, 0.857], [9.185, 9.002, 4.547], [5.393, 2.525, 1.235], [8.675, 8.356, 1.274], [10.283, 9.589, 7.774], [4.035, 10.052, 8.336], [9.405, 3.866, 4.218], [1.106, 4.351, 4.84], [3.549, 2.595, 3.664], [8.045, 5.707, 2.392], [2.835, 6.002, 5.411], [2.436, 8.182, 7.072], [7.379, 6.436, 8.343], [5.218, 8.006, 7.321], [6.895, 4.728, 0.118], [7.668, 2.209, 7.041], [7.685, 2.18, 9.989], [0.568, 7.788, 1.386], [3.5, 0.134, 5.112], [4.355, 6.761, 9.313], [4.016, 9.094, 1.785], [6.292, 7.195, 0.857], [1.614, 8.679, 4.563], [5.322, 0.378, 2.843], [5.2, 5.016, 7.306], [0.015, 9.851, 2.747], [6.795, 8.491, 3.047], [1.402, 6.025, 9.791], [0.111, 3.452, 10.429], [0.303, 5.497, 7.429], [3.12, 6.377, 1.125], [4.42, 8.133, 4.907], [9.518, 6.105, 10.234], [1.753, 0.63, 8.797], [10.049, 0.759, 4.956], [10.179, 10.512, 0.02], [0.53, 4.822, 2.287], [7.341, 5.917, 5.127], [1.698, 1.937, 5.919]], "Si": [[2.96, 10.344, 9.568], [9.468, 10.43, 3.793], [7.07, 8.529, 1.438], [4.296, 3.655, 7.736], [10.544, 4.989, 3.855]]}}, "run_times": ["melt and quench on the learned potential PET-MAD-S 1.6 (with VASP's single points, to correct its pressure), 6 runs (95 to 102 atoms): 4,323 to 6,095 s each on 4 vCPUs (AMD EPYC, Intel Xeon).", "r²SCAN+rVV10 relaxation in VASP, 6 runs (95 to 102 atoms): 205 to 698 s each on 16 vCPUs (AMD EPYC, Intel Xeon).", "r²SCAN response to a field in VASP, 4 runs (95 to 102 atoms): 683 to 1,395 s each on 16 vCPUs (AMD EPYC, Intel Xeon).", "r²SCAN+rVV10 force constants in VASP, 4 runs (95 to 102 atoms): 555 to 884 s each on 16 vCPUs (AMD EPYC).", "r²SCAN+rVV10 elastic constants in VASP, 6 runs (95 to 102 atoms): 681 to 1,370 s each on 16 vCPUs (AMD EPYC, Intel Xeon).", "HSE06 levels in VASP, 4 runs (95 to 102 atoms): 136 to 238 s each on 16 vCPUs (AMD EPYC, Intel Xeon).", "r²SCAN optical spectrum in VASP, 4 runs (95 to 102 atoms): 376 to 696 s each on 16 vCPUs (AMD EPYC, Intel Xeon)."]}